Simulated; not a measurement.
{"formula": "TaNiPd2", "space_group": "Pmmn", "property": "Bader charges", "method": {"name": "r²SCAN, with Bader's analysis of the density", "program": "our DFT code", "known_error": "In our tests on over 100 crystals, our DFT code's and VASP's mean charges of an element differed by 0.01 e in the median, and by about 0.3 e at most, in perchlorates, where our DFT code's match a calculation with all the electrons."}, "notes": ["A Bader charge is not an oxidation state: in a salt it's usually smaller, and in an alloy it also counts how the atoms share the space.", "Our own script averages the atoms' charges, and gives any maximum of the density on a bond between two like atoms of a non-metal or metalloid to those atoms.", "Electrons between the atoms, as in an electride, count as an atom's unless the density has a maximum there.", "The values leave out spin–orbit coupling."], "structure": {"origin_choice": 2, "cell": {"a": 4.427, "b": 5.354, "c": 4.8}, "sites": [["Ta", "2a", 0.25, 0.25, 0.1441], ["Ni", "2b", 0.25, 0.75, 0.1576], ["Pd", "4e", 0.25, 0.5, 0.666]], "relaxed_in": "r²SCAN", "starting_structure": "a calculated one from the Alexandria database"}, "values": {"mean_charges_e": {"Ta": 1.54, "Ni": -0.27, "Pd": -0.63}, "mean_basin_volumes_Å3": {"Ta": 12.8, "Ni": 12.1, "Pd": 16.0}}, "ground_state": {"method": "r²SCAN", "program": "our DFT code", "energy_above_hull_meV_per_atom": 44, "magnetic_order": "none"}, "run_times": {"this_property": ["Our DFT code, r²SCAN single point with Bader charges (8 atoms, 784 k-points): 60 s on 4 vCPUs (Intel Xeon)."]}}